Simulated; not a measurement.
{"formula": "Y2ScAl", "space_group": "Imm2", "property": "optical response and colour of a metal", "method": {"name": "r²SCAN", "program": "dft", "known_error": "In our tests on 21 metals, its reflectance near 633 nm missed the measured one by 4 percentage points in the median, but by 19 to 28 in copper, TiN and AuAl₂, and in an earlier test by 38 in VN."}, "notes": ["The spectrum is that of independent particles, without local fields or spin–orbit coupling. The free electrons' damping isn't calculated, but taken as 0.1 eV. The transitions between bands are smeared by 0.1 eV, and their lifetimes, which would smooth peaks and dips, are left out.", "A reflectance is a flat surface's at normal incidence, and the colour is that of its mirror reflection in daylight. They and ε are means over polarisations. The film is free-standing and has that mean ε, and the sunlight is AM1.5G. The sphere is far smaller than the wavelength, and a value for a range is a mean over photon energy.", "The lowest plasmon is taken as the first energy at which ε₁ rises through zero with an ε₂ under 2, or under 5 if that zero is sharp. The strongest peak of energy loss can lie far higher. Over 8 eV ε₁ often grazes zero, so the plasmon can be many eV wide, and another zero could have counted. Its energy hasn't been tested against measurement."], "values": {"unscreened_plasma_energy_of_free_electrons_eV": 2.84, "least_unscreened_plasma_energy_over_polarisations_eV": 2.34, "polarisation_of_plasmon_and_onset": "along a", "lowest_plasmon_eV": 12.96, "interband_onset_eV": null, "reflectance_percent": {"450 nm": 53, "550 nm": 54, "633 nm": 52, "650 nm": 53}, "permittivity_at_633_nm": {"ε1": 0.66, "ε2": 18}, "interband_ε2": {"0.5 eV": 57, "0.75 eV": 37, "1 eV": 29, "1.25 eV": 22, "1.5 eV": 22, "2 eV": 18, "3 eV": 12, "5 eV": 6.0}, "colour_CIELAB": {"L*": 78, "a*": -1, "b*": 1, "C*": 1}, "sunlight_absorbed_by_an_opaque_piece_percent": 44, "daylight_through_a_10_nm_film_percent": 25, "width_of_hyperbolic_range_eV": 0.0, "absorption_of_a_small_sphere_in_water_um2_per_um3": {"400 to 700 nm": 18, "700 to 1350 nm": 5.9}, "mean_interband_ε2_from_800_to_2500_nm": 31}, "structure": {"cell": {"a": 3.672, "b": 5.179, "c": 11.068}, "sites": [["Y", "2a", 0, 0, 0], ["Y", "2b", 0, 0.5, 0.2159], ["Sc", "2a", 0, 0, 0.4331], ["Al", "2b", 0, 0.5, 0.7292]], "relaxed_in": "r²SCAN", "starting_structure": "a calculated one from the Alexandria database"}, "ground_state": {"method": "r²SCAN", "program": "dft", "energy_above_hull_meV_per_atom": 41, "magnetic_order": "none"}, "notes_on_the_results": {"notes": ["The free electrons' plasma energy is 2.84 eV (3.2 along a, 2.9 along b and 2.3 along c). The plasmon is given for light polarised along a, where the crystal conducts best. That polarisation's ε₁ first rises through zero at 0.66 eV, but with an ε₂ of 24 that is too damped to count as a plasmon. The lowest zero that is sharp, or has little loss, is the plasmon at 12.96 eV.", "For light polarised along a, the ε₂ of the transitions between bands is already over 1 at 0.3 eV, the lowest energy that is looked at, so no onset is given. A clear window, in which it stays under 1 just above the plasmon, is looked for only where the plasmon lies under 5 eV.", "At 633 nm, by axis, ε is −1.4 + 19i along a, 3.9 + 20i along b and −0.56 + 16i along c. Depending on the polarisation, it reflects 54% along a, 51% along b and 50% along c, a contrast of 4 points.", "The absorption of a small sphere of it in water has no strong, clear peak between 0.5 and 5 eV, but rises to 86 μm² per μm³ by 5 eV. The sphere's plasmon needs ε₁ near −3.5 and a small ε₂.", "From 0.66 eV to 1.23 eV, ε₁ is negative for one polarisation and positive for another, and that is the widest of several such stretches. But to count as hyperbolic it has to be larger in size than ε₂ in both, and no such range is 0.05 eV wide. Within that stretch it comes nearest at 0.89 eV, where ε is 11 + 37i along a, −11 + 37i along b and −7.3 + 31i along c."]}, "run_times": {"this_property": ["r²SCAN single point with independent-particle optics (4 atoms, 560 k-points, 140-point k-mesh for the optics, 64 bands, k·p interpolation between the k-points): 33 s on 4 vCPUs (AMD EPYC)."]}}